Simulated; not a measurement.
{"material": "amorphous Ga₀.₅Si₀.₅O₁.₅N₀.₁₇ on 4H-SiC", "family": "amorphous insulators on GaN and silicon carbide", "design": {"channel": "4H-SiC", "host": "Si", "guest": "Ga", "share": 0.5, "nitrogen": 0.1}, "what": "one periodic stack of amorphous Ga₀.₅Si₀.₅O₁.₅N₀.₁₇ and 4H-SiC(0001), with two interfaces", "formula": "Ga21C120H24N7O75Si141", "method": "Quenched from the melt with the learned potential PET-MAD, and partly relaxed in r²SCAN with the channel's inner planes held. The barriers use this stack's line-up, HSE06 edges for the channel, and dielectric-dependent PBE0 edges for the vibrating glass. The channel is two mirrored halves, whose backs are capped with hydrogen and face each other across a gap.", "check_against_measurements": {"summary": "Barriers for holes were compared with 18 photoemission values from three groups, mostly of simple oxides on GaN. A change of insulator within one group's values was 0.63 eV off, against 1.03 eV for predicting no change, but among the metal oxides alone it was hardly better than predicting no change. Barriers for electrons failed the same check (1.6 eV off, no better than no change), and oxynitrides, the interface's own dipole and the other properties are unchecked.", "properties": {"barrier for holes": {"bar": "missed, with an error in a change of 0.63 eV, where 0.5 was allowed and predicting no change gives 1.03", "least_change_taken_as_resolved": "0.65 eV"}}, "failed": {"barrier for electrons": "an error in a change of 1.63 eV, against a bar of 0.50 and 1.60 for predicting no change"}}, "known_limit": "Against 12 measured cases on GaN and SiC, ten of this method's conduction edges were within about 0.8 eV, as often high as low. MgO's was about 3 eV too low, and that of an oxide of Al and Ti 1.5 eV too high. So a change in the barrier for electrons between insulators was no better than predicting none.", "caveats": ["By our own rule, a cell is partly crystallised if its cations' strongest Bragg peak is over half a perfect crystal's. Glassy ones have 0.15 to 0.4 of it, and some lie between.", "The hybrid's gaps of these glasses can miss those of real films by about 2 eV either way. Silica's is 9.9 eV against a measured 8.9 (Afanas'ev and Stesmans, 2000), and MgO's barriers on GaN are 2.3 eV for holes and 0.1 for electrons, against a measured 1.2 and 2.8 (Supardan and colleagues, 2019)."], "against_photoemission": "This very pair wasn't compared. In the check's SiO₂ on 4H-SiC, the insulator's conduction edge over the channel's valence edge is 0.13 eV above one group's measured value, and the barrier for holes is 0.88 eV above one group's measured value. Nitrogen moves the valence edge, and this design may miss by another amount.", "quench_ps": 13.8, "partly_crystallised": false, "strongest_bragg_peak_of_the_cations": 0.237, "barriers_ev": {"electrons": 0.353, "holes": 2.868}, "r2scan_gap_at_one_k_point_ev": 2.231, "largest_force_left_ev_angstrom": 0.083, "structure_from_learned_potential": {"lattice_angstrom": [[9.228, 5.328, 0.0], [-9.228, 5.328, 0.0], [0.0, 0.0, 46.115]], "sites_fractional": [["Si", 0.9974, 0.5042, 0.5938], ["Si", 0.165, 0.8369, 0.5949], ["Si", 0.9994, 0.0091, 0.5959], ["Si", 0.1686, 0.3392, 0.5938], ["Si", 0.3316, 0.6721, 0.5945], ["Si", 0.3328, 0.1776, 0.5965], ["Si", 0.499, 0.5065, 0.5932], ["Si", 0.6666, 0.8403, 0.5939], ["Si", 0.4978, 0.0079, 0.5928], ["Si", 0.6667, 0.3389, 0.5914], ["Si", 0.8315, 0.6684, 0.5941], ["Si", 0.834, 0.1711, 0.5952], ["C", 0.1645, 0.6697, 0.5805], ["C", 0.3307, 0.008, 0.5811], ["C", 0.1674, 0.1722, 0.581], ["C", 0.3326, 0.5061, 0.5802], ["C", 0.4989, 0.8395, 0.5807], ["C", 0.4994, 0.3384, 0.5803], ["C", 0.6665, 0.672, 0.581], ["C", 0.8331, 0.0053, 0.5806], ["C", 0.6676, 0.1713, 0.5806], ["C", 0.8327, 0.504, 0.579], ["C", 0.9979, 0.8385, 0.5823], ["C", 0.0008, 0.3379, 0.5814], ["Si", 0.1662, 0.667, 0.5398], ["Si", 0.3323, 0.0018, 0.5401], ["Si", 0.167, 0.1672, 0.5401], ["Si", 0.3328, 0.501, 0.5395], ["Si", 0.4996, 0.8344, 0.5397], ["Si", 0.4993, 0.3336, 0.5394], ["Si", 0.6668, 0.6676, 0.5398], ["Si", 0.8335, 0.001, 0.5399], ["Si", 0.667, 0.167, 0.5395], ["Si", 0.8335, 0.5009, 0.5389], ["Si", 0.9997, 0.8345, 0.5405], ["Si", 0.0004, 0.334, 0.54], ["C", 0.1667, 0.5, 0.5261], ["C", 0.3333, 0.8333, 0.5261], ["C", 0.1667, 1.0, 0.5261], ["C", 0.3333, 0.3333, 0.5261], ["C", 0.5, 0.6667, 0.5261], ["C", 0.5, 0.1667, 0.5261], ["C", 0.6667, 0.5, 0.5261], ["C", 0.8333, 0.8333, 0.5261], ["C", 0.6667, 1.0, 0.5261], ["C", 0.8333, 0.3333, 0.5261], ["C", 0.0, 0.6667, 0.5261], ["C", 0.0, 0.1667, 0.5261], ["Si", 0.1667, 0.5, 0.4851], ["Si", 0.3333, 0.8333, 0.4851], ["Si", 0.1667, 1.0, 0.4851], ["Si", 0.3333, 0.3333, 0.4851], ["Si", 0.5, 0.6667, 0.4851], ["Si", 0.5, 0.1667, 0.4851], ["Si", 0.6667, 0.5, 0.4851], ["Si", 0.8333, 0.8333, 0.4851], ["Si", 0.6667, 1.0, 0.4851], ["Si", 0.8333, 0.3333, 0.4851], ["Si", 0.0, 0.6667, 0.4851], ["Si", 0.0, 0.1667, 0.4851], ["C", 0.1667, 0.6667, 0.4714], ["C", 0.3333, 0.0, 0.4714], ["C", 0.1667, 0.1667, 0.4714], ["C", 0.3333, 0.5, 0.4714], ["C", 0.5, 0.8333, 0.4714], ["C", 0.5, 0.3333, 0.4714], ["C", 0.6667, 0.6667, 0.4714], ["C", 0.8333, 0.0, 0.4714], ["C", 0.6667, 0.1667, 0.4714], ["C", 0.8333, 0.5, 0.4714], ["C", 0.0, 0.8333, 0.4714], ["C", 0.0, 0.3333, 0.4714], ["Si", 0.1667, 0.6667, 0.4305], ["Si", 0.3333, 0.0, 0.4305], ["Si", 0.1667, 0.1667, 0.4305], ["Si", 0.3333, 0.5, 0.4305], ["Si", 0.5, 0.8333, 0.4305], ["Si", 0.5, 0.3333, 0.4305], ["Si", 0.6667, 0.6667, 0.4305], ["Si", 0.8333, 0.0, 0.4305], ["Si", 0.6667, 0.1667, 0.4305], ["Si", 0.8333, 0.5, 0.4305], ["Si", 0.0, 0.8333, 0.4305], ["Si", 0.0, 0.3333, 0.4305], ["C", 1.0, 0.5, 0.4169], ["C", 0.1667, 0.8333, 0.4169], ["C", 0.0, 0.0, 0.4169], ["C", 0.1667, 0.3333, 0.4169], ["C", 0.3333, 0.6667, 0.4169], ["C", 0.3333, 0.1667, 0.4169], ["C", 0.5, 0.5, 0.4169], ["C", 0.6667, 0.8333, 0.4169], ["C", 0.5, 1.0, 0.4169], ["C", 0.6667, 0.3333, 0.4169], ["C", 0.8333, 0.6667, 0.4169], ["C", 0.8333, 0.1667, 0.4169], ["Si", 1.0, 0.5, 0.3759], ["Si", 0.1667, 0.8333, 0.3759], ["Si", 0.0, 0.0, 0.3759], ["Si", 0.1667, 0.3333, 0.3759], ["Si", 0.3333, 0.6667, 0.3759], ["Si", 0.3333, 0.1667, 0.3759], ["Si", 0.5, 0.5, 0.3759], ["Si", 0.6667, 0.8333, 0.3759], ["Si", 0.5, 1.0, 0.3759], ["Si", 0.6667, 0.3333, 0.3759], ["Si", 0.8333, 0.6667, 0.3759], ["Si", 0.8333, 0.1667, 0.3759], ["C", 0.1667, 0.6667, 0.3622], ["C", 0.3333, 0.0, 0.3622], ["C", 0.1667, 0.1667, 0.3622], ["C", 0.3333, 0.5, 0.3622], ["C", 0.5, 0.8333, 0.3622], ["C", 0.5, 0.3333, 0.3622], ["C", 0.6667, 0.6667, 0.3622], ["C", 0.8333, 0.0, 0.3622], ["C", 0.6667, 0.1667, 0.3622], ["C", 0.8333, 0.5, 0.3622], ["C", 0.0, 0.8333, 0.3622], ["C", 0.0, 0.3333, 0.3622], ["H", 0.1667, 0.6667, 0.339], ["H", 0.3333, 0.0, 0.339], ["H", 0.1667, 0.1667, 0.339], ["H", 0.3333, 0.5, 0.339], ["H", 0.5, 0.8333, 0.339], ["H", 0.5, 0.3333, 0.339], ["H", 0.6667, 0.6667, 0.339], ["H", 0.8333, 0.0, 0.339], ["H", 0.6667, 0.1667, 0.339], ["H", 0.8333, 0.5, 0.339], ["H", 0.0, 0.8333, 0.339], ["H", 0.0, 0.3333, 0.339], ["Si", 0.0028, 0.5035, 0.9999], ["Si", 0.1661, 0.8343, 0.0001], ["Si", 0.9959, 0.999, 0.0015], ["Si", 0.1627, 0.3346, 0.999], ["Si", 0.3373, 0.6692, 0.9998], ["Si", 0.3333, 0.1689, 0.9995], ["Si", 0.4996, 0.5013, 0.0006], ["Si", 0.6702, 0.8387, 1.0], ["Si", 0.4981, 0.0007, 0.9989], ["Si", 0.6632, 0.3314, 0.9973], ["Si", 0.8295, 0.6646, 0.0013], ["Si", 0.8353, 0.1715, 0.9996], ["C", 0.1694, 0.6691, 0.013], ["C", 0.3326, 0.0015, 0.0134], ["C", 0.1645, 0.1668, 0.013], ["C", 0.3314, 0.5002, 0.0136], ["C", 0.5013, 0.8353, 0.0133], ["C", 0.5002, 0.3339, 0.0131], ["C", 0.6659, 0.6691, 0.014], ["C", 0.8339, 0.0034, 0.0143], ["C", 0.6652, 0.1675, 0.0124], ["C", 0.8322, 0.4979, 0.0126], ["C", 0.9981, 0.8325, 0.0139], ["C", 0.0001, 0.3372, 0.0139], ["Si", 0.1675, 0.667, 0.0544], ["Si", 0.3335, 0.0005, 0.0543], ["Si", 0.1664, 0.1669, 0.0543], ["Si", 0.3327, 0.5, 0.0544], ["Si", 0.5003, 0.8337, 0.0544], ["Si", 0.5002, 0.333, 0.0542], ["Si", 0.6664, 0.6672, 0.0547], ["Si", 0.8334, 0.0007, 0.0549], ["Si", 0.6662, 0.167, 0.0538], ["Si", 0.8327, 0.4987, 0.0542], ["Si", 0.9998, 0.8334, 0.0548], ["Si", 0.0001, 0.3342, 0.0545], ["C", 0.1667, 0.5, 0.0681], ["C", 0.3333, 0.8333, 0.0681], ["C", 0.1667, 1.0, 0.0681], ["C", 0.3333, 0.3333, 0.0681], ["C", 0.5, 0.6667, 0.0681], ["C", 0.5, 0.1667, 0.0681], ["C", 0.6667, 0.5, 0.0681], ["C", 0.8333, 0.8333, 0.0681], ["C", 0.6667, 1.0, 0.0681], ["C", 0.8333, 0.3333, 0.0681], ["C", 0.0, 0.6667, 0.0681], ["C", 0.0, 0.1667, 0.0681], ["Si", 0.1667, 0.5, 0.1092], ["Si", 0.3333, 0.8333, 0.1092], ["Si", 0.1667, 1.0, 0.1092], ["Si", 0.3333, 0.3333, 0.1092], ["Si", 0.5, 0.6667, 0.1092], ["Si", 0.5, 0.1667, 0.1092], ["Si", 0.6667, 0.5, 0.1092], ["Si", 0.8333, 0.8333, 0.1092], ["Si", 0.6667, 1.0, 0.1092], ["Si", 0.8333, 0.3333, 0.1092], ["Si", 0.0, 0.6667, 0.1092], ["Si", 0.0, 0.1667, 0.1092], ["C", 0.1667, 0.6667, 0.1229], ["C", 0.3333, 0.0, 0.1229], ["C", 0.1667, 0.1667, 0.1229], ["C", 0.3333, 0.5, 0.1229], ["C", 0.5, 0.8333, 0.1229], ["C", 0.5, 0.3333, 0.1229], ["C", 0.6667, 0.6667, 0.1229], ["C", 0.8333, 0.0, 0.1229], ["C", 0.6667, 0.1667, 0.1229], ["C", 0.8333, 0.5, 0.1229], ["C", 0.0, 0.8333, 0.1229], ["C", 0.0, 0.3333, 0.1229], ["Si", 0.1667, 0.6667, 0.1638], ["Si", 0.3333, 0.0, 0.1638], ["Si", 0.1667, 0.1667, 0.1638], ["Si", 0.3333, 0.5, 0.1638], ["Si", 0.5, 0.8333, 0.1638], ["Si", 0.5, 0.3333, 0.1638], ["Si", 0.6667, 0.6667, 0.1638], ["Si", 0.8333, 0.0, 0.1638], ["Si", 0.6667, 0.1667, 0.1638], ["Si", 0.8333, 0.5, 0.1638], ["Si", 0.0, 0.8333, 0.1638], ["Si", 0.0, 0.3333, 0.1638], ["C", 1.0, 0.5, 0.1773], ["C", 0.1667, 0.8333, 0.1773], ["C", 0.0, 0.0, 0.1773], ["C", 0.1667, 0.3333, 0.1773], ["C", 0.3333, 0.6667, 0.1773], ["C", 0.3333, 0.1667, 0.1773], ["C", 0.5, 0.5, 0.1773], ["C", 0.6667, 0.8333, 0.1773], ["C", 0.5, 1.0, 0.1773], ["C", 0.6667, 0.3333, 0.1773], ["C", 0.8333, 0.6667, 0.1773], ["C", 0.8333, 0.1667, 0.1773], ["Si", 1.0, 0.5, 0.2184], ["Si", 0.1667, 0.8333, 0.2184], ["Si", 0.0, 0.0, 0.2184], ["Si", 0.1667, 0.3333, 0.2184], ["Si", 0.3333, 0.6667, 0.2184], ["Si", 0.3333, 0.1667, 0.2184], ["Si", 0.5, 0.5, 0.2184], ["Si", 0.6667, 0.8333, 0.2184], ["Si", 0.5, 1.0, 0.2184], ["Si", 0.6667, 0.3333, 0.2184], ["Si", 0.8333, 0.6667, 0.2184], ["Si", 0.8333, 0.1667, 0.2184], ["C", 0.1667, 0.6667, 0.2321], ["C", 0.3333, 0.0, 0.2321], ["C", 0.1667, 0.1667, 0.2321], ["C", 0.3333, 0.5, 0.2321], ["C", 0.5, 0.8333, 0.2321], ["C", 0.5, 0.3333, 0.2321], ["C", 0.6667, 0.6667, 0.2321], ["C", 0.8333, 0.0, 0.2321], ["C", 0.6667, 0.1667, 0.2321], ["C", 0.8333, 0.5, 0.2321], ["C", 0.0, 0.8333, 0.2321], ["C", 0.0, 0.3333, 0.2321], ["H", 0.1667, 0.6667, 0.2553], ["H", 0.3333, 0.0, 0.2553], ["H", 0.1667, 0.1667, 0.2553], ["H", 0.3333, 0.5, 0.2553], ["H", 0.5, 0.8333, 0.2553], ["H", 0.5, 0.3333, 0.2553], ["H", 0.6667, 0.6667, 0.2553], ["H", 0.8333, 0.0, 0.2553], ["H", 0.6667, 0.1667, 0.2553], ["H", 0.8333, 0.5, 0.2553], ["H", 0.0, 0.8333, 0.2553], ["H", 0.0, 0.3333, 0.2553], ["O", 0.8389, 0.1771, 0.6304], ["O", 0.5775, 0.8141, 0.7742], ["O", 0.0282, 0.2464, 0.6871], ["Ga", 0.3351, 0.8382, 0.6462], ["O", 0.8531, 0.2103, 0.8684], ["N", 0.1308, 0.6392, 0.9032], ["Si", 0.3412, 0.372, 0.6457], ["Ga", 0.6033, 0.546, 0.8269], ["O", 0.4845, 0.5711, 0.7315], ["Si", 0.8239, 0.4946, 0.6427], ["Si", 0.1912, 0.9426, 0.7004], ["N", 0.6831, 0.8576, 0.9627], ["Ga", 0.9997, 0.2459, 0.9378], ["Ga", 0.9174, 0.6744, 0.7334], ["N", 0.1623, 0.3432, 0.962], ["O", 0.4094, 0.2873, 0.8874], ["O", 0.8946, 0.4834, 0.8686], ["Ga", 0.518, 0.8517, 0.9464], ["Si", 0.3261, 0.475, 0.7115], ["Si", 0.9167, 0.9409, 0.7014], ["N", 0.3519, 0.2154, 0.635], ["O", 0.4846, 0.3291, 0.7028], ["O", 0.897, 0.838, 0.82], ["Ga", 0.5957, 0.3294, 0.9255], ["O", 0.133, 0.9972, 0.9125], ["Ga", 0.2801, 0.3524, 0.8854], ["O", 0.6333, 0.5142, 0.9188], ["N", 0.2409, 0.307, 0.7282], ["O", 0.669, 0.844, 0.629], ["Si", 0.7761, 0.6395, 0.9327], ["O", 0.4117, 0.8752, 0.7287], ["Si", 0.0546, 0.2303, 0.7215], ["O", 0.8199, 0.7983, 0.9211], ["Ga", 0.5492, 0.6379, 0.7724], ["O", 0.8188, 0.6566, 0.9662], ["O", 0.8205, 0.6353, 0.6293], ["O", 0.6774, 0.6815, 0.855], ["O", 0.3133, 0.9401, 0.6786], ["O", 0.2796, 0.8647, 0.8203], ["O", 0.2832, 0.0721, 0.7231], ["O", 0.0674, 0.0474, 0.8619], ["O", 0.185, 0.3391, 0.6301], ["O", 0.3265, 0.1625, 0.9638], ["O", 0.6104, 0.3997, 0.8419], ["O", 0.5254, 0.0635, 0.7837], ["Si", 0.1767, 0.7132, 0.8041], ["Si", 0.8955, 0.7297, 0.7953], ["Ga", 0.5892, 0.8561, 0.8693], ["O", 0.5907, 0.1704, 0.6813], ["O", 0.4455, 0.5557, 0.8091], ["O", 0.4351, 0.1415, 0.8422], ["Si", 0.8451, 0.8145, 0.8539], ["O", 0.0183, 0.5223, 0.9638], ["Ga", 0.6713, 0.352, 0.7035], ["O", 0.2041, 0.5855, 0.8171], ["O", 0.8493, 0.18, 0.9652], ["O", 0.7917, 0.9302, 0.866], ["O", 0.487, 0.0189, 0.6287], ["O", 0.1099, 0.781, 0.7153], ["O", 0.2443, 0.5659, 0.7129], ["O", 0.7084, 0.6141, 0.7916], ["Ga", 0.9654, 0.1521, 0.6527], ["Si", 0.985, 0.6386, 0.8843], ["O", 0.732, 0.2679, 0.7309], ["O", 0.3348, 0.6825, 0.6297], ["Si", 0.121, 0.9502, 0.8794], ["O", 0.4803, 0.5003, 0.6284], ["O", 0.3418, 0.4379, 0.6774], ["O", 0.6755, 0.346, 0.6282], ["O", 0.2511, 0.7441, 0.7715], ["Ga", 0.646, 0.6124, 0.7077], ["O", 0.2608, 0.9312, 0.8726], ["Si", 0.8842, 0.3698, 0.75], ["O", 0.6087, 0.6778, 0.6753], ["Si", 0.3688, 0.2476, 0.7296], ["O", 0.4659, 0.2839, 0.7589], ["O", 0.1738, 0.8318, 0.6296], ["O", 0.9887, 0.5426, 0.7409], ["Si", 0.6471, 0.8329, 0.6634], ["N", 0.64, 0.265, 0.8908], ["O", 0.3567, 0.6734, 0.963], ["Ga", 0.4661, 0.8939, 0.7674], ["O", 0.9125, 0.3645, 0.9174], ["O", 0.3479, 0.5194, 0.9091], ["O", 0.0651, 0.9645, 0.6858], ["O", 0.5224, 0.8729, 0.6719], ["O", 0.4035, 0.6789, 0.858], ["Si", 0.8197, 0.3212, 0.8845], ["O", 0.8016, 0.4779, 0.6765], ["Ga", 0.1797, 0.9985, 0.9486], ["Si", 0.5229, 0.2736, 0.8651], ["O", 0.8724, 0.0576, 0.92], ["O", 0.5218, 0.962, 0.8525], ["O", 0.8019, 0.3579, 0.7804], ["O", 0.8315, 0.7788, 0.7133], ["O", 0.1002, 0.2638, 0.9013], ["O", 0.4961, 0.5023, 0.9656], ["O", 0.1566, 0.8348, 0.9648], ["O", 0.9627, 0.0559, 0.7275], ["Ga", 0.3377, 0.4891, 0.9484], ["O", 0.7274, 0.5234, 0.7278], ["O", 0.2552, 0.4013, 0.8487], ["O", 0.9668, 0.4968, 0.6292], ["O", 0.6588, 0.3294, 0.9619], ["N", 0.9714, 0.7787, 0.8717], ["O", 0.0018, 0.03, 0.6306], ["Ga", 0.4952, 0.9889, 0.6979], ["O", 0.9855, 0.9857, 0.9643], ["O", 0.006, 0.6691, 0.8057], ["O", 0.9044, 0.6037, 0.9191], ["O", 0.488, 0.9876, 0.9635], ["O", 0.9499, 0.7943, 0.7641], ["O", 0.4937, 0.8218, 0.9066], ["Ga", 0.2007, 0.6846, 0.7328], ["Si", 0.3797, 0.972, 0.8463], ["Ga", 0.6087, 0.2418, 0.7698], ["O", 0.8099, 0.9594, 0.6774], ["Ga", 0.9501, 0.1152, 0.8798], ["O", 0.9889, 0.3021, 0.7438], ["Si", 0.322, 0.5531, 0.8326], ["Ga", 0.4989, 0.1831, 0.6487], ["Si", 0.8359, 0.9277, 0.9426], ["Si", 0.0084, 0.5335, 0.93], ["Ga", 0.3136, 0.6625, 0.8952]]}, "structure_after_r2scan": {"lattice_angstrom": [[9.228, 5.328, 0.0], [-9.228, 5.328, 0.0], [0.0, 0.0, 46.115]], "sites_fractional": [["Si", 0.9988, 0.501, 0.5939], ["Si", 0.1654, 0.8335, 0.5947], ["Si", 0.0009, 0.0047, 0.5957], ["Si", 0.1705, 0.3358, 0.5941], ["Si", 0.3326, 0.6677, 0.5943], ["Si", 0.3347, 0.173, 0.5964], ["Si", 0.5, 0.5027, 0.5931], ["Si", 0.6687, 0.8354, 0.5941], ["Si", 0.4993, 0.0034, 0.5929], ["Si", 0.6677, 0.3354, 0.5915], ["Si", 0.8322, 0.6647, 0.5942], ["Si", 0.8358, 0.1674, 0.5957], ["C", 0.1655, 0.6667, 0.5805], ["C", 0.3322, 0.0042, 0.5811], ["C", 0.1686, 0.1689, 0.5811], ["C", 0.3336, 0.5027, 0.5802], ["C", 0.5009, 0.8359, 0.581], ["C", 0.5007, 0.3353, 0.5803], ["C", 0.6675, 0.6682, 0.5809], ["C", 0.8339, 0.0018, 0.5808], ["C", 0.6688, 0.1681, 0.581], ["C", 0.8337, 0.5008, 0.5792], ["C", 0.9985, 0.8349, 0.5822], ["C", 0.0022, 0.3349, 0.5817], ["Si", 0.1662, 0.6662, 0.5398], ["Si", 0.3326, 0.0013, 0.54], ["Si", 0.1673, 0.1667, 0.5401], ["Si", 0.3328, 0.5004, 0.5395], ["Si", 0.5001, 0.8337, 0.5398], ["Si", 0.4995, 0.3332, 0.5395], ["Si", 0.667, 0.6669, 0.5397], ["Si", 0.8336, 0.0004, 0.54], ["Si", 0.6673, 0.1664, 0.5396], ["Si", 0.8335, 0.5004, 0.539], ["Si", 0.9996, 0.8337, 0.5404], ["Si", 0.0007, 0.3334, 0.5401], ["C", 0.1667, 0.5, 0.5261], ["C", 0.3333, 0.8333, 0.5261], ["C", 0.1667, 1.0, 0.5261], ["C", 0.3333, 0.3333, 0.5261], ["C", 0.5, 0.6667, 0.5261], ["C", 0.5, 0.1667, 0.5261], ["C", 0.6667, 0.5, 0.5261], ["C", 0.8333, 0.8333, 0.5261], ["C", 0.6667, 1.0, 0.5261], ["C", 0.8333, 0.3333, 0.5261], ["C", 0.0, 0.6667, 0.5261], ["C", 0.0, 0.1667, 0.5261], ["Si", 0.1667, 0.5, 0.4851], ["Si", 0.3333, 0.8333, 0.4851], ["Si", 0.1667, 1.0, 0.4851], ["Si", 0.3333, 0.3333, 0.4851], ["Si", 0.5, 0.6667, 0.4851], ["Si", 0.5, 0.1667, 0.4851], ["Si", 0.6667, 0.5, 0.4851], ["Si", 0.8333, 0.8333, 0.4851], ["Si", 0.6667, 1.0, 0.4851], ["Si", 0.8333, 0.3333, 0.4851], ["Si", 0.0, 0.6667, 0.4851], ["Si", 0.0, 0.1667, 0.4851], ["C", 0.1667, 0.6667, 0.4714], ["C", 0.3333, 0.0, 0.4714], ["C", 0.1667, 0.1667, 0.4714], ["C", 0.3333, 0.5, 0.4714], ["C", 0.5, 0.8333, 0.4714], ["C", 0.5, 0.3333, 0.4714], ["C", 0.6667, 0.6667, 0.4714], ["C", 0.8333, 0.0, 0.4714], ["C", 0.6667, 0.1667, 0.4714], ["C", 0.8333, 0.5, 0.4714], ["C", 0.0, 0.8333, 0.4714], ["C", 0.0, 0.3333, 0.4714], ["Si", 0.1667, 0.6667, 0.4305], ["Si", 0.3333, 0.0, 0.4305], ["Si", 0.1667, 0.1667, 0.4305], ["Si", 0.3333, 0.5, 0.4305], ["Si", 0.5, 0.8333, 0.4305], ["Si", 0.5, 0.3333, 0.4305], ["Si", 0.6667, 0.6667, 0.4305], ["Si", 0.8333, 0.0, 0.4305], ["Si", 0.6667, 0.1667, 0.4305], ["Si", 0.8333, 0.5, 0.4305], ["Si", 0.0, 0.8333, 0.4305], ["Si", 0.0, 0.3333, 0.4305], ["C", 1.0, 0.5, 0.4169], ["C", 0.1667, 0.8333, 0.4169], ["C", 0.0, 0.0, 0.4169], ["C", 0.1667, 0.3333, 0.4169], ["C", 0.3333, 0.6667, 0.4169], ["C", 0.3333, 0.1667, 0.4169], ["C", 0.5, 0.5, 0.4169], ["C", 0.6667, 0.8333, 0.4169], ["C", 0.5, 1.0, 0.4169], ["C", 0.6667, 0.3333, 0.4169], ["C", 0.8333, 0.6667, 0.4169], ["C", 0.8333, 0.1667, 0.4169], ["Si", 1.0, 0.5, 0.3759], ["Si", 0.1667, 0.8333, 0.3759], ["Si", 0.0, 0.0, 0.3759], ["Si", 0.1667, 0.3333, 0.3759], ["Si", 0.3333, 0.6667, 0.3759], ["Si", 0.3333, 0.1667, 0.3759], ["Si", 0.5, 0.5, 0.3759], ["Si", 0.6667, 0.8333, 0.3759], ["Si", 0.5, 1.0, 0.3759], ["Si", 0.6667, 0.3333, 0.3759], ["Si", 0.8333, 0.6667, 0.3759], ["Si", 0.8333, 0.1667, 0.3759], ["C", 0.1667, 0.6667, 0.3622], ["C", 0.3333, 0.0, 0.3622], ["C", 0.1667, 0.1667, 0.3622], ["C", 0.3333, 0.5, 0.3622], ["C", 0.5, 0.8333, 0.3622], ["C", 0.5, 0.3333, 0.3622], ["C", 0.6667, 0.6667, 0.3622], ["C", 0.8333, 0.0, 0.3622], ["C", 0.6667, 0.1667, 0.3622], ["C", 0.8333, 0.5, 0.3622], ["C", 0.0, 0.8333, 0.3622], ["C", 0.0, 0.3333, 0.3622], ["H", 0.1667, 0.6667, 0.339], ["H", 0.3333, 0.0, 0.339], ["H", 0.1667, 0.1667, 0.339], ["H", 0.3333, 0.5, 0.339], ["H", 0.5, 0.8333, 0.339], ["H", 0.5, 0.3333, 0.339], ["H", 0.6667, 0.6667, 0.339], ["H", 0.8333, 0.0, 0.339], ["H", 0.6667, 0.1667, 0.339], ["H", 0.8333, 0.5, 0.339], ["H", 0.0, 0.8333, 0.339], ["H", 0.0, 0.3333, 0.339], ["Si", 0.0017, 0.5001, 0.0005], ["Si", 0.1655, 0.8312, 0.0002], ["Si", 0.995, 0.9952, 0.0017], ["Si", 0.1614, 0.3307, 0.9992], ["Si", 0.3361, 0.6657, 0.9999], ["Si", 0.3329, 0.1658, 0.9995], ["Si", 0.4993, 0.4981, 0.0008], ["Si", 0.6694, 0.8344, 0.0003], ["Si", 0.4979, 0.997, 0.9987], ["Si", 0.663, 0.3282, 0.9981], ["Si", 0.829, 0.661, 0.0015], ["Si", 0.8342, 0.1677, 0.9999], ["C", 0.1688, 0.6664, 0.0131], ["C", 0.3327, 0.9989, 0.0133], ["C", 0.164, 0.1637, 0.0129], ["C", 0.3308, 0.4972, 0.0136], ["C", 0.5006, 0.8321, 0.0133], ["C", 0.4994, 0.3311, 0.0132], ["C", 0.6657, 0.6656, 0.0141], ["C", 0.8333, 0.0001, 0.0144], ["C", 0.6645, 0.1639, 0.0126], ["C", 0.8319, 0.4954, 0.013], ["C", 0.9973, 0.8294, 0.0139], ["C", 0.9991, 0.334, 0.0141], ["Si", 0.1675, 0.6667, 0.0544], ["Si", 0.3336, 0.0001, 0.0542], ["Si", 0.1661, 0.1662, 0.0543], ["Si", 0.3325, 0.4994, 0.0544], ["Si", 0.5001, 0.8331, 0.0544], ["Si", 0.4999, 0.3324, 0.0543], ["Si", 0.6663, 0.6666, 0.0548], ["Si", 0.8333, 0.0, 0.0549], ["Si", 0.666, 0.1662, 0.0539], ["Si", 0.8326, 0.4982, 0.0543], ["Si", 0.9995, 0.8327, 0.0548], ["Si", 0.9999, 0.3336, 0.0546], ["C", 0.1667, 0.5, 0.0681], ["C", 0.3333, 0.8333, 0.0681], ["C", 0.1667, 1.0, 0.0681], ["C", 0.3333, 0.3333, 0.0681], ["C", 0.5, 0.6667, 0.0681], ["C", 0.5, 0.1667, 0.0681], ["C", 0.6667, 0.5, 0.0681], ["C", 0.8333, 0.8333, 0.0681], ["C", 0.6667, 1.0, 0.0681], ["C", 0.8333, 0.3333, 0.0681], ["C", 0.0, 0.6667, 0.0681], ["C", 0.0, 0.1667, 0.0681], ["Si", 0.1667, 0.5, 0.1092], ["Si", 0.3333, 0.8333, 0.1092], ["Si", 0.1667, 1.0, 0.1092], ["Si", 0.3333, 0.3333, 0.1092], ["Si", 0.5, 0.6667, 0.1092], ["Si", 0.5, 0.1667, 0.1092], ["Si", 0.6667, 0.5, 0.1092], ["Si", 0.8333, 0.8333, 0.1092], ["Si", 0.6667, 1.0, 0.1092], ["Si", 0.8333, 0.3333, 0.1092], ["Si", 0.0, 0.6667, 0.1092], ["Si", 0.0, 0.1667, 0.1092], ["C", 0.1667, 0.6667, 0.1229], ["C", 0.3333, 0.0, 0.1229], ["C", 0.1667, 0.1667, 0.1229], ["C", 0.3333, 0.5, 0.1229], ["C", 0.5, 0.8333, 0.1229], ["C", 0.5, 0.3333, 0.1229], ["C", 0.6667, 0.6667, 0.1229], ["C", 0.8333, 0.0, 0.1229], ["C", 0.6667, 0.1667, 0.1229], ["C", 0.8333, 0.5, 0.1229], ["C", 0.0, 0.8333, 0.1229], ["C", 0.0, 0.3333, 0.1229], ["Si", 0.1667, 0.6667, 0.1638], ["Si", 0.3333, 0.0, 0.1638], ["Si", 0.1667, 0.1667, 0.1638], ["Si", 0.3333, 0.5, 0.1638], ["Si", 0.5, 0.8333, 0.1638], ["Si", 0.5, 0.3333, 0.1638], ["Si", 0.6667, 0.6667, 0.1638], ["Si", 0.8333, 0.0, 0.1638], ["Si", 0.6667, 0.1667, 0.1638], ["Si", 0.8333, 0.5, 0.1638], ["Si", 0.0, 0.8333, 0.1638], ["Si", 0.0, 0.3333, 0.1638], ["C", 1.0, 0.5, 0.1773], ["C", 0.1667, 0.8333, 0.1773], ["C", 0.0, 0.0, 0.1773], ["C", 0.1667, 0.3333, 0.1773], ["C", 0.3333, 0.6667, 0.1773], ["C", 0.3333, 0.1667, 0.1773], ["C", 0.5, 0.5, 0.1773], ["C", 0.6667, 0.8333, 0.1773], ["C", 0.5, 1.0, 0.1773], ["C", 0.6667, 0.3333, 0.1773], ["C", 0.8333, 0.6667, 0.1773], ["C", 0.8333, 0.1667, 0.1773], ["Si", 1.0, 0.5, 0.2184], ["Si", 0.1667, 0.8333, 0.2184], ["Si", 0.0, 0.0, 0.2184], ["Si", 0.1667, 0.3333, 0.2184], ["Si", 0.3333, 0.6667, 0.2184], ["Si", 0.3333, 0.1667, 0.2184], ["Si", 0.5, 0.5, 0.2184], ["Si", 0.6667, 0.8333, 0.2184], ["Si", 0.5, 1.0, 0.2184], ["Si", 0.6667, 0.3333, 0.2184], ["Si", 0.8333, 0.6667, 0.2184], ["Si", 0.8333, 0.1667, 0.2184], ["C", 0.1667, 0.6667, 0.2321], ["C", 0.3333, 0.0, 0.2321], ["C", 0.1667, 0.1667, 0.2321], ["C", 0.3333, 0.5, 0.2321], ["C", 0.5, 0.8333, 0.2321], ["C", 0.5, 0.3333, 0.2321], ["C", 0.6667, 0.6667, 0.2321], ["C", 0.8333, 0.0, 0.2321], ["C", 0.6667, 0.1667, 0.2321], ["C", 0.8333, 0.5, 0.2321], ["C", 0.0, 0.8333, 0.2321], ["C", 0.0, 0.3333, 0.2321], ["H", 0.1667, 0.6667, 0.2553], ["H", 0.3333, 0.0, 0.2553], ["H", 0.1667, 0.1667, 0.2553], ["H", 0.3333, 0.5, 0.2553], ["H", 0.5, 0.8333, 0.2553], ["H", 0.5, 0.3333, 0.2553], ["H", 0.6667, 0.6667, 0.2553], ["H", 0.8333, 0.0, 0.2553], ["H", 0.6667, 0.1667, 0.2553], ["H", 0.8333, 0.5, 0.2553], ["H", 0.0, 0.8333, 0.2553], ["H", 0.0, 0.3333, 0.2553], ["O", 0.8421, 0.1702, 0.631], ["O", 0.5834, 0.7914, 0.7739], ["O", 0.0371, 0.2291, 0.6874], ["Ga", 0.3317, 0.8287, 0.6449], ["O", 0.8554, 0.2032, 0.8687], ["N", 0.1302, 0.6239, 0.9035], ["Si", 0.3454, 0.3632, 0.6456], ["Ga", 0.614, 0.5419, 0.8291], ["O", 0.4963, 0.5517, 0.7324], ["Si", 0.826, 0.4904, 0.6426], ["Si", 0.2008, 0.9247, 0.7007], ["N", 0.6815, 0.8492, 0.9629], ["Ga", 0.9975, 0.2338, 0.9386], ["Ga", 0.9274, 0.6547, 0.7336], ["N", 0.1604, 0.3382, 0.9621], ["O", 0.4036, 0.2643, 0.8894], ["O", 0.8902, 0.4674, 0.8692], ["Ga", 0.5175, 0.8438, 0.9465], ["Si", 0.338, 0.4583, 0.7123], ["Si", 0.9282, 0.9222, 0.7008], ["N", 0.3561, 0.208, 0.6353], ["O", 0.4963, 0.318, 0.7031], ["O", 0.9082, 0.8269, 0.8192], ["Ga", 0.5922, 0.3174, 0.9268], ["O", 0.1354, 0.9892, 0.9121], ["Ga", 0.2803, 0.3368, 0.8864], ["O", 0.6335, 0.5027, 0.919], ["N", 0.2522, 0.289, 0.7283], ["O", 0.6754, 0.8314, 0.6292], ["Si", 0.776, 0.6289, 0.9329], ["O", 0.4203, 0.8583, 0.7289], ["Si", 0.0659, 0.2109, 0.7216], ["O", 0.8201, 0.7881, 0.9212], ["Ga", 0.5575, 0.6161, 0.773], ["O", 0.8186, 0.6501, 0.9663], ["O", 0.8215, 0.6306, 0.6295], ["O", 0.6915, 0.689, 0.8546], ["O", 0.32, 0.9187, 0.679], ["O", 0.2842, 0.8461, 0.8214], ["O", 0.296, 0.056, 0.7227], ["O", 0.0434, 0.0067, 0.8616], ["O", 0.1897, 0.3342, 0.6304], ["O", 0.3259, 0.1592, 0.9636], ["O", 0.6039, 0.3904, 0.8454], ["O", 0.5374, 0.0444, 0.7837], ["Si", 0.1831, 0.6957, 0.8047], ["Si", 0.9025, 0.7126, 0.7957], ["Ga", 0.5912, 0.8291, 0.8689], ["O", 0.5919, 0.1554, 0.6815], ["O", 0.4515, 0.5391, 0.81], ["O", 0.4436, 0.1264, 0.8434], ["Si", 0.8684, 0.8263, 0.8537], ["O", 0.0169, 0.516, 0.9645], ["Ga", 0.6817, 0.3362, 0.7035], ["O", 0.2071, 0.5652, 0.8174], ["O", 0.8481, 0.1731, 0.9654], ["O", 0.7934, 0.9267, 0.8656], ["O", 0.4876, 0.0098, 0.629], ["O", 0.1208, 0.765, 0.7163], ["O", 0.2565, 0.5488, 0.7147], ["O", 0.7151, 0.5961, 0.793], ["Ga", 0.9667, 0.1397, 0.6528], ["Si", 0.9838, 0.6212, 0.8848], ["O", 0.7461, 0.2515, 0.73], ["O", 0.3346, 0.6747, 0.6296], ["Si", 0.121, 0.929, 0.8802], ["O", 0.4816, 0.4939, 0.6283], ["O", 0.3508, 0.4243, 0.6779], ["O", 0.6775, 0.3412, 0.6286], ["O", 0.2603, 0.7277, 0.7723], ["Ga", 0.6578, 0.5941, 0.7078], ["O", 0.2646, 0.9181, 0.8732], ["Si", 0.8966, 0.3504, 0.7497], ["O", 0.619, 0.6622, 0.6759], ["Si", 0.3805, 0.2312, 0.7296], ["O", 0.4781, 0.2632, 0.7587], ["O", 0.1736, 0.8287, 0.6295], ["O", 0.0005, 0.5238, 0.741], ["Si", 0.6571, 0.8168, 0.6636], ["N", 0.6388, 0.2508, 0.8928], ["O", 0.3556, 0.6671, 0.9631], ["Ga", 0.4756, 0.8745, 0.7675], ["O", 0.9131, 0.3526, 0.9183], ["O", 0.3437, 0.503, 0.9095], ["O", 0.0764, 0.9455, 0.6854], ["O", 0.5378, 0.8608, 0.6726], ["O", 0.4028, 0.6552, 0.8585], ["Si", 0.8173, 0.3078, 0.8857], ["O", 0.8047, 0.4709, 0.6765], ["Ga", 0.1788, 0.9944, 0.9487], ["Si", 0.5214, 0.257, 0.8671], ["O", 0.8667, 0.0461, 0.9204], ["O", 0.5221, 0.9384, 0.8536], ["O", 0.8135, 0.3364, 0.78], ["O", 0.844, 0.7597, 0.7128], ["O", 0.0992, 0.2428, 0.9016], ["O", 0.4961, 0.4988, 0.9657], ["O", 0.1565, 0.8314, 0.9648], ["O", 0.9758, 0.0362, 0.7272], ["Ga", 0.3364, 0.4825, 0.949], ["O", 0.7371, 0.5046, 0.7287], ["O", 0.2567, 0.3784, 0.8489], ["O", 0.9692, 0.4936, 0.6294], ["O", 0.6598, 0.3248, 0.9627], ["N", 0.9745, 0.761, 0.872], ["O", 0.0059, 0.0223, 0.6305], ["Ga", 0.5039, 0.9714, 0.6976], ["O", 0.9842, 0.9795, 0.9642], ["O", 0.0125, 0.6515, 0.8063], ["O", 0.9042, 0.5913, 0.9197], ["O", 0.488, 0.981, 0.9633], ["O", 0.9552, 0.7724, 0.7642], ["O", 0.495, 0.804, 0.9068], ["Ga", 0.2133, 0.6697, 0.7334], ["Si", 0.3852, 0.9555, 0.8472], ["Ga", 0.621, 0.2219, 0.7694], ["O", 0.8209, 0.9423, 0.6775], ["Ga", 0.9429, 0.1024, 0.8809], ["O", 0.0006, 0.2818, 0.7442], ["Si", 0.3236, 0.5307, 0.8329], ["Ga", 0.5032, 0.1752, 0.6489], ["Si", 0.8327, 0.9161, 0.9428], ["Si", 0.0086, 0.5217, 0.9307], ["Ga", 0.314, 0.6492, 0.8954]]}, "definitions": "The barrier for holes is the channel's valence edge less the insulator's, and that for electrons is the insulator's conduction edge less the channel's. By our own rule, the glass's valence edge passes over one filled level for every 20 anions, which in oxides usually puts it 0.2 to 0.7 eV under the highest, and with nitrogen can put it further. Its conduction edge passes over up to as many empty levels that are spread over fewer than ten atoms.", "run_times": ["r²SCAN and HSE06 on the channel's crystal (8 atoms): 8 s on 16 vCPUs (Intel Xeon).", "melt, quench and vibrations of the glass with PET-MAD, 6 runs (123 atoms): 1,172 to 3,433 s each on 4 vCPUs (AMD EPYC, Intel Xeon).", "r²SCAN relaxation of the glass in the DFT code, 6 runs (123 atoms): 211 to 495 s each on 16 vCPUs (AMD EPYC, Intel Xeon).", "levels of the glass in the DFT code, once with HSE06 and twice with dielectric-dependent PBE0, 6 runs (123 atoms): 395 to 811 s each on 16 vCPUs (AMD EPYC, Intel Xeon).", "melt and quench of the insulator on the channel with PET-MAD, 10 runs (292 atoms): 1,325 to 2,921 s each on 16 vCPUs (AMD EPYC).", "r²SCAN relaxation of the stack in the DFT code, 10 runs (388 atoms): 218 to 631 s each on 16 vCPUs (Intel Xeon)."]}